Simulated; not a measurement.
{"formula": "BaPdF4", "space_group": "I4/mcm", "property": "Raman spectrum", "method": {"name": "harmonic modes at Γ, from force constants, Born charges and Raman tensors by perturbation theory in r²SCAN, with Placzek's formula for a powder's areas at 532 nm and 300 K, off resonance", "program": "The DFT code, with our own scripts for the modes, their symmetries and their areas", "known_error": "In our tests on 40 insulators, half of 110 measured Raman lines were met within 1.4%, and nine in ten within 7%; the line of largest area was the one that is measured strongest in 8 of 10 crystals (whose spectra we took from memory), and no efficiency was set against a measured one."}, "notes": ["Strongest means of largest area. Widths aren't calculated, and a narrow line may stand taller.", "Only a few kinds of bond are examined in naming a mode's motion, so it may also stretch others.", "The remaining notes are on the crystal's structure and ground state.", "In our tests on compounds of Rh, Ir, Pd, Pt or Au with oxygen or a halogen, the gap in r²SCAN was typically 30 to 50% narrower than HSE06's, which may itself be too wide."], "caution": "Some of these results are doubtful; see the notes after them.", "values": {"lines_allowed_by_symmetry": 9, "strongest_line_cm-1": 505, "strongest_line_percent_of_area": 32, "strongest_line_efficiency_1e-9_per_cm_per_sr": 72, "total_efficiency_1e-9_per_cm_per_sr": 220, "lines": [{"frequency_cm-1": 75, "symmetry": "Eg", "area_percent_of_strongest": 4, "kinetic_energy_and_motion": "F 94%; turns PdF₄ groups"}, {"frequency_cm-1": 129, "symmetry": "Eg", "area_percent_of_strongest": "<1", "kinetic_energy_and_motion": "Ba 90%"}, {"frequency_cm-1": 182, "symmetry": "B1g", "area_percent_of_strongest": 59, "kinetic_energy_and_motion": "F 100%; turns PdF₄ groups"}, {"frequency_cm-1": 192, "symmetry": "Eg", "area_percent_of_strongest": 81, "kinetic_energy_and_motion": "F 97%; turns PdF₄ groups"}, {"frequency_cm-1": 192, "symmetry": "B2g", "area_percent_of_strongest": 18, "kinetic_energy_and_motion": "F 100%; bends PdF₄ groups"}, {"frequency_cm-1": 213, "symmetry": "A1g", "area_percent_of_strongest": 18, "kinetic_energy_and_motion": "F 100%; bends PdF₄ groups"}, {"frequency_cm-1": 431, "symmetry": "Eg", "area_percent_of_strongest": 11, "kinetic_energy_and_motion": "F 100%; stretches Pd–F antisymmetrically"}, {"frequency_cm-1": 505, "symmetry": "B2g", "area_percent_of_strongest": 22, "kinetic_energy_and_motion": "F 100%; stretches Pd–F symmetrically"}, {"frequency_cm-1": 505, "symmetry": "A1g", "area_percent_of_strongest": 100, "kinetic_energy_and_motion": "F 100%; stretches Pd–F symmetrically"}], "optical_modes_by_where_symmetry_allows_them": {"Raman": "2A1g + B1g + 2B2g + 4Eg", "infrared": "3A2u + 5Eu", "neither Raman nor infrared": "A1u + 2A2g + 3B1u + B2u"}, "mean_electronic_permittivity": 2.62}, "structure": {"cell": {"a": 6.181, "c": 10.881}, "sites": [["Ba", "4a", 0, 0, 0.25], ["Pd", "4d", 0, 0.5, 0], ["F", "16l", 0.1611, 0.6611, 0.128]], "relaxed_in": "r²SCAN", "starting_structure": "a calculated one from the Materials Project"}, "ground_state": {"method": "r²SCAN", "program": "dft", "energy_above_hull_meV_per_atom": 0, "magnetic_order": "none"}, "notes_on_the_results": {"notes": ["The line at 192 cm⁻¹ is 81% as strong as the strongest, so a small error could make them change places.", "A spectrum might not resolve the strongest and the line at 504.8 cm⁻¹. As one line, they would have an efficiency of 87.5 × 10⁻⁹ per cm and steradian, but only vibrations that symmetry makes equal count as one line here.", "In the vibration at 505 cm⁻¹, with the largest move of an atom taken as 0.1 Å, the first-order changes of length include +0.10 Å for Pd–F (1.98 Å long) and −0.06 Å for Ba–F (2.67 Å long).", "With a least direct gap of only 1.89 eV in r²SCAN, the Raman strengths are rough, and in our test a gap of 1.2 eV gave ZnO the wrong strongest line. They grow fast as a gap narrows, so any error in the gap shows in them, and a laser of 2.33 eV that is near the real gap, or above it, gives other strengths, by resonance.", "A separate calculation of its harmonic spectrum, by frozen waves, found no imaginary mode at its own wavevectors."]}, "run_times": {"this_property": ["r²SCAN DFPT Γ-point phonons, permittivity and Born charges with their ground state (12 atoms, 75 k-points, further k-points of its own for the field's response): 20 s on 16 vCPUs (AMD EPYC).", "r²SCAN DFPT Raman tensors and χ⁽²⁾ with their ground state (12 atoms, 4×4×4 k-mesh, further k-points of its own for the field's response): 29 s on 16 vCPUs (AMD EPYC).", "Together these used 13 vCPU-minutes."]}}